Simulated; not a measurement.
{"material": "β-AlGaO₃/β-Al₁.₅In₀.₅O₃ on β-AlGaO₃(001)", "family": "junctions of β-Ga₂O₃'s alloys", "design": {"substrate": "beta-AlGaO3", "face": "001", "first": "beta-AlGaO3", "second": "beta-Al1.5In0.5O3"}, "junction": "β-AlGaO₃/β-Al₁.₅In₀.₅O₃ on β-AlGaO₃(001)", "structure": "β-gallia", "substrate": "β-AlGaO₃", "face": "(001)", "method": {"program": "dft", "version": "0.2.0 for most permittivities and relaxations of superlattices", "settings": "PAW at 520 eV. Each layer is relaxed in r²SCAN as a strained bulk crystal. Its band edges are those of a dielectric-dependent hybrid, which is PBE0 with its share of exact exchange set once to the inverse of the layer's electronic permittivity in r²SCAN. r²SCAN adds the shifts from a finer k-mesh and from spin–orbit coupling. The potentials at the atoms of an r²SCAN superlattice line up the two layers, whose middles are held while the interfaces relax, and the barriers are the mean of its two interfaces'."}, "check_against_measurements": {"summary": "The barrier for electrons was compared with 10 measured junctions of β-(Al,Ga)₂O₃ on β-Ga₂O₃ (Bhuiyan et al., 2020, 2021 and 2023; Wakabayashi et al., 2018), each a valence offset from photoemission plus measured gaps, with up to 52% Al, which was rounded to eighths. Its mean error was 0.07 eV in a value and 0.12 eV in a change between two junctions, but nine of the ten come from one laboratory and are uncertain by 0.15 to 0.2 eV, and four are on (100), which isn't offered here since its calculated value depends by up to 0.2 eV on where the alloy's cell is cut. The barrier for holes, on which the type of alignment rests, failed its check, and the face's effect, alloys with In or more Al, other substrates and the gaps are unchecked.", "properties": {"barrier for electrons": {"bar": "met", "least_change_taken_as_resolved": "0.2 eV"}}, "failed": {"barrier for holes": "an error in a change of 0.133 eV, against a bar of 0.06 and 0.125 for predicting no change"}}, "warnings": "An alloy is one small ordered cell, the interfaces are undoped, and the atoms don't vibrate. Whether a layer could be grown, or would relax its strain, separate or take another structure, is untested.", "definitions": "The barrier for electrons is the second layer's conduction edge less the first's, and that for holes is the first's valence edge less the second's. Of the four methods, the last is the result, and the only one that the check against measurements speaks of. The substrate only sets the lattice in the plane. Strain is positive under tension, against a lattice that in an alloy is interpolated linearly between calculated ones.", "barriers_from_the_first_layer_into_the_second_eV": {"r²SCAN": {"electrons": -0.164, "holes": -0.053}, "HSE06": {"electrons": -0.247, "holes": -0.062}, "dielectric-dependent hybrid": {"electrons": -0.221, "holes": 0.014}, "that hybrid with spin–orbit coupling": {"electrons": -0.221, "holes": 0.015}}, "calculated_alignment": "between straddling and staggered, as one barrier is under 0.1 eV", "layers": [{"material": "β-AlGaO₃", "is_an_ordered_model_of_an_alloy": true, "strains_along_the_cell_vectors_in_the_plane_percent": [0.0, 0.0], "principal_strains_in_the_plane_percent": [0.0, 0.0], "strain_along_the_growth_percent": -0.18, "mean_bonds_A": {"Al–O": 1.931, "Ga–O in tetrahedra": 1.842}, "electronic_permittivity_r2scan": 3.34, "share_of_exact_exchange": 0.299, "orbitals_of_the_edges_r2scan": {"valence": {"O 2p": 0.982, "Ga 4p": 0.007}, "conduction": {"O 2s": 0.309, "O 2p": 0.058, "Al 3s": 0.198, "Ga 4s": 0.426, "Ga 4p": 0.008}}, "gap_eV": {"r²SCAN": 3.946, "HSE06": 5.096, "dielectric-dependent hybrid": 6.348, "that hybrid with spin–orbit coupling": 6.349}, "structure_before_relaxing_A": {"symbols": ["O", "O", "O", "O", "O", "O", "O", "O", "O", "O", "O", "O", "Al", "Al", "Al", "Al", "Ga", "Ga", "Ga", "Ga"], "cell": [[12.031, 0.0, 0.0], [0.0, 2.974, 0.0], [-1.37547, 0.0, 5.545978]], "positions": [[1.833813, 0.0, 0.610058], [7.849313, 1.487, 0.610058], [5.61388, 0.0, 1.425316], [11.62938, 1.487, 1.425316], [9.348556, 0.0, 2.423593], [3.333056, 1.487, 2.423593], [1.306973, 0.0, 3.122386], [7.322473, 1.487, 3.122386], [5.04165, 0.0, 4.120662], [-0.97385, 1.487, 4.120662], [8.821716, 0.0, 4.935921], [2.806216, 1.487, 4.935921], [7.508562, 0.0, 1.741437], [1.493062, 1.487, 1.741437], [3.146967, 0.0, 3.804541], [9.162467, 1.487, 3.804541], [10.666239, 0.0, 1.136926], [4.650739, 1.487, 1.136926], [-0.010709, 0.0, 4.409053], [6.004791, 1.487, 4.409053]]}, "structure_after_relaxing_A": {"symbols": ["O", "O", "O", "O", "O", "O", "O", "O", "O", "O", "O", "O", "Al", "Al", "Al", "Al", "Ga", "Ga", "Ga", "Ga"], "cell": [[12.031, 0.0, 0.0], [0.0, 2.974, 0.0], [-1.41516, 0.0, 5.535791]], "positions": [[1.809234, -0.0, 0.648002], [7.824734, 1.487, 0.648002], [5.663588, -0.0, 1.438131], [11.679088, 1.487, 1.438131], [9.301031, -0.0, 2.425845], [3.285531, 1.487, 2.425845], [1.314809, -0.0, 3.109946], [7.330309, 1.487, 3.109946], [4.952252, -0.0, 4.09766], [-1.063248, 1.487, 4.09766], [8.806607, -0.0, 4.887789], [2.791107, 1.487, 4.887789], [7.492344, -0.0, 1.759351], [1.476844, 1.487, 1.759351], [3.123496, -0.0, 3.77644], [9.138996, 1.487, 3.77644], [10.650722, -0.0, 1.130637], [4.635222, 1.487, 1.130637], [-0.034882, -0.0, 4.405154], [5.980618, 1.487, 4.405154]]}}, {"material": "β-Al₁.₅In₀.₅O₃", "is_an_ordered_model_of_an_alloy": true, "strains_along_the_cell_vectors_in_the_plane_percent": [-2.05, -2.01], "principal_strains_in_the_plane_percent": [-2.05, -2.01], "strain_along_the_growth_percent": 1.9, "mean_bonds_A": {"In–O": 2.123, "Al–O": 1.949, "Al–O in tetrahedra": 1.764}, "electronic_permittivity_r2scan": 3.22, "share_of_exact_exchange": 0.311, "orbitals_of_the_edges_r2scan": {"valence": {"O 2s": 0.006, "O 2p": 0.971, "Al 3p": 0.017}, "conduction": {"O 2s": 0.283, "O 2p": 0.1, "In 5s": 0.323, "In 5p": 0.023, "Al 3s": 0.261, "Al 3p": 0.009}}, "gap_eV": {"r²SCAN": 3.728, "HSE06": 4.787, "dielectric-dependent hybrid": 6.141, "that hybrid with spin–orbit coupling": 6.143}, "structure_before_relaxing_A": {"symbols": ["O", "O", "O", "O", "O", "O", "O", "O", "O", "O", "O", "O", "In", "Al", "In", "Al", "Al", "Al", "Al", "Al"], "cell": [[12.031, 0.0, 0.0], [0.0, 2.974, 0.0], [-1.31609, 0.0, 5.693356]], "positions": [[1.840345, 0.0, 0.626269], [7.855845, 1.487, 0.626269], [5.629141, 0.0, 1.463193], [11.644641, 1.487, 1.463193], [9.374506, 0.0, 2.487997], [3.359006, 1.487, 2.487997], [1.340405, 0.0, 3.20536], [7.355905, 1.487, 3.20536], [5.085769, 0.0, 4.230164], [-0.929731, 1.487, 4.230164], [8.874565, 0.0, 5.067087], [2.859065, 1.487, 5.067087], [7.527208, 0.0, 1.787714], [1.511708, 1.487, 1.787714], [3.187703, 0.0, 3.905643], [9.203203, 1.487, 3.905643], [10.678412, 0.0, 1.167138], [4.662912, 1.487, 1.167138], [0.036499, 0.0, 4.526218], [6.051999, 1.487, 4.526218]]}, "structure_after_relaxing_A": {"symbols": ["O", "O", "O", "O", "O", "O", "O", "O", "O", "O", "O", "O", "In", "Al", "In", "Al", "Al", "Al", "Al", "Al"], "cell": [[12.031, 0.0, 0.0], [0.0, 2.974, 0.0], [-1.262136, 0.0, 5.730792]], "positions": [[1.677728, 0.0, 0.569208], [7.968989, 1.487, 0.531871], [5.449168, 0.0, 1.438276], [11.600042, 1.487, 1.431721], [9.583184, 0.0, 2.609769], [3.242438, 1.487, 2.275552], [1.185681, 0.0, 3.121022], [7.526427, 1.487, 3.45524], [5.319697, 0.0, 4.292515], [-0.831177, 1.487, 4.299071], [9.091136, 0.0, 5.161584], [2.799876, 1.487, 5.19892], [7.538113, -0.0, 1.901362], [1.377005, 1.487, 1.709958], [3.230751, 0.0, 3.82943], [9.39186, 1.487, 4.020834], [10.710107, -0.0, 1.182083], [4.560269, 1.487, 1.113978], [0.058758, 0.0, 4.548709], [6.208596, 1.487, 4.616813]]}}], "superlattice": {"thicknesses_A": {"β-Al₁.₅In₀.₅O₃": 14.3, "β-AlGaO₃": 13.8}, "atoms_held": [1, 4, 7, 10, 13, 16, 19, 21, 23, 25, 26, 28, 31, 34, 37, 39, 41, 44, 46, 48, 51, 53, 54, 56, 58, 60, 63, 66, 69, 72, 75, 78, 80, 82, 85, 88, 91, 93, 95, 98], "structure_before_relaxing_A": {"symbols": ["O", "O", "O", "O", "O", "O", "O", "O", "O", "O", "O", "O", "O", "O", "O", "O", "O", "O", "O", "O", "O", "O", "O", "O", "O", "O", "O", "O", "O", "O", "In", "In", "In", "Al", "Al", "Al", "In", "In", "Al", "Al", "Al", "Al", "Al", "Al", "Al", "Al", "Al", "Al", "Al", "Al", "O", "O", "O", "O", "O", "O", "O", "O", "O", "O", "O", "O", "O", "O", "O", "O", "O", "O", "O", "O", "O", "O", "O", "O", "O", "O", "O", "O", "O", "O", "Al", "Al", "Al", "Al", "Al", "Al", "Al", "Al", "Al", "Al", "Ga", "Ga", "Ga", "Ga", "Ga", "Ga", "Ga", "Ga", "Ga", "Ga"], "cell": [[12.031, 0.0, 0.0], [0.0, 2.974, 0.0], [5.33776, 0.0, 28.166458]], "positions": [[1.677728, 0.0, 0.569208], [12.446592, 0.0, 6.3], [11.184456, 0.0, 12.030792], [7.968989, 1.487, 0.531871], [6.706853, 1.487, 6.262663], [5.444717, 1.487, 11.993455], [5.449168, 0.0, 1.438276], [4.187032, 0.0, 7.169068], [2.924896, 0.0, 12.89986], [11.600042, 1.487, 1.431721], [10.337906, 1.487, 7.162513], [9.07577, 1.487, 12.893305], [9.583184, 0.0, 2.609769], [8.321048, 0.0, 8.340561], [7.058912, 0.0, 14.071353], [3.242438, 1.487, 2.275552], [1.980302, 1.487, 8.006344], [12.749166, 1.487, 13.737136], [1.185681, 0.0, 3.121022], [11.954545, 0.0, 8.851814], [7.526427, 1.487, 3.45524], [6.264291, 1.487, 9.186032], [5.319697, 0.0, 4.292515], [4.057561, 0.0, 10.023307], [11.199823, 1.487, 4.299071], [9.937687, 1.487, 10.029863], [9.091136, 0.0, 5.161584], [7.829, 0.0, 10.892376], [2.799876, 1.487, 5.19892], [13.56874, 1.487, 10.929712], [7.538113, 0.0, 1.901362], [6.275977, 0.0, 7.632154], [5.013841, 0.0, 13.362946], [1.377005, 1.487, 1.709958], [12.145869, 1.487, 7.44075], [10.883733, 1.487, 13.171542], [3.230751, 0.0, 3.82943], [1.968615, 0.0, 9.560222], [9.39186, 1.487, 4.020834], [8.129724, 1.487, 9.751626], [10.710107, 0.0, 1.182083], [9.447971, 0.0, 6.912875], [8.185835, 0.0, 12.643667], [4.560269, 1.487, 1.113978], [3.298133, 1.487, 6.84477], [14.066997, 1.487, 12.575562], [12.089758, 0.0, 4.548709], [10.827622, 0.0, 10.279501], [6.208596, 1.487, 4.616813], [4.94646, 1.487, 10.347605], [9.977314, 0.0, 17.742877], [8.562154, 0.0, 23.278668], [3.961814, 1.487, 17.742877], [14.577654, 1.487, 23.278668], [13.831668, 0.0, 18.533006], [12.416508, 0.0, 24.068797], [7.816168, 1.487, 18.533006], [6.401008, 1.487, 24.068797], [5.438111, 0.0, 19.52072], [16.053951, 0.0, 25.056512], [11.453611, 1.487, 19.52072], [10.038451, 1.487, 25.056512], [10.898049, 0.0, 14.66903], [9.482889, 0.0, 20.204821], [8.067729, 0.0, 25.740612], [4.882549, 1.487, 14.66903], [15.498389, 1.487, 20.204821], [14.083229, 1.487, 25.740612], [14.535492, 0.0, 15.656744], [13.120332, 0.0, 21.192536], [11.705172, 0.0, 26.728326], [8.519992, 1.487, 15.656744], [7.104832, 1.487, 21.192536], [5.689672, 1.487, 26.728326], [6.358847, 0.0, 16.446873], [4.943687, 0.0, 21.982664], [15.559527, 0.0, 27.518456], [12.374347, 1.487, 16.446873], [10.959187, 1.487, 21.982664], [9.544027, 1.487, 27.518456], [3.629424, 0.0, 18.854226], [14.245264, 0.0, 24.390018], [9.644924, 1.487, 18.854226], [8.229764, 1.487, 24.390018], [12.706736, 0.0, 15.335524], [11.291576, 0.0, 20.871315], [9.876416, 0.0, 26.407106], [6.691236, 1.487, 15.335524], [5.276076, 1.487, 20.871315], [15.891916, 1.487, 26.407106], [6.787802, 0.0, 18.225512], [5.372642, 0.0, 23.761304], [12.803302, 1.487, 18.225512], [11.388142, 1.487, 23.761304], [9.548358, 0.0, 15.964238], [8.133198, 0.0, 21.500029], [6.718038, 0.0, 27.03582], [3.532858, 1.487, 15.964238], [14.148698, 1.487, 21.500029], [12.733538, 1.487, 27.03582]]}, "structure_after_relaxing_A": {"symbols": ["O", "O", "O", "O", "O", "O", "O", "O", "O", "O", "O", "O", "O", "O", "O", "O", "O", "O", "O", "O", "O", "O", "O", "O", "O", "O", "O", "O", "O", "O", "In", "In", "In", "Al", "Al", "Al", "In", "In", "Al", "Al", "Al", "Al", "Al", "Al", "Al", "Al", "Al", "Al", "Al", "Al", "O", "O", "O", "O", "O", "O", "O", "O", "O", "O", "O", "O", "O", "O", "O", "O", "O", "O", "O", "O", "O", "O", "O", "O", "O", "O", "O", "O", "O", "O", "Al", "Al", "Al", "Al", "Al", "Al", "Al", "Al", "Al", "Al", "Ga", "Ga", "Ga", "Ga", "Ga", "Ga", "Ga", "Ga", "Ga", "Ga"], "cell": [[12.031, 0.0, 0.0], [0.0, 2.974, 0.0], [5.33776, 0.0, 28.166458]], "positions": [[1.730232, -0.0, 0.660652], [12.446592, 0.0, 6.3], [11.228705, 0.0, 12.044774], [7.966568, 1.487, 0.50772], [6.706853, 1.487, 6.262663], [5.456821, 1.487, 11.957933], [5.415266, 0.0, 1.418921], [4.187032, 0.0, 7.169068], [2.863443, 0.0, 12.820411], [11.604969, 1.487, 1.415596], [10.337906, 1.487, 7.162513], [9.111188, 1.487, 12.926549], [9.570248, -0.0, 2.604186], [8.321048, 0.0, 8.340561], [6.994054, 0.0, 13.990758], [3.255909, 1.487, 2.276301], [1.980302, 1.487, 8.006344], [12.764779, 1.487, 13.891496], [1.190961, -0.0, 3.13863], [11.954545, 0.0, 8.851814], [7.517012, 1.487, 3.440323], [6.264291, 1.487, 9.186032], [5.325257, -0.0, 4.301004], [4.057561, 0.0, 10.023307], [11.19907, 1.487, 4.28631], [9.937687, 1.487, 10.029863], [9.091136, 0.0, 5.161584], [7.848018, 0.0, 10.893428], [2.799876, 1.487, 5.19892], [13.508368, 1.487, 10.926919], [7.510296, 0.0, 1.871912], [6.275977, 0.0, 7.632154], [4.926707, 0.0, 13.281526], [1.375812, 1.487, 1.777245], [12.145869, 1.487, 7.44075], [10.9423, 1.487, 13.192634], [3.257474, 0.0, 3.82765], [1.968615, 0.0, 9.560222], [9.381, 1.487, 4.011983], [8.129724, 1.487, 9.751626], [10.692284, -0.0, 1.182754], [9.447971, 0.0, 6.912875], [8.201418, 0.0, 12.636712], [4.539067, 1.487, 1.047168], [3.298133, 1.487, 6.84477], [13.980882, 1.487, 12.599456], [12.089758, 0.0, 4.548709], [10.840697, 0.0, 10.283953], [6.208596, 1.487, 4.616813], [4.938918, 1.487, 10.329358], [9.999723, 0.0, 17.748613], [8.562154, 0.0, 23.278668], [3.938149, 1.487, 17.747125], [14.577654, 1.487, 23.278668], [13.831668, 0.0, 18.533006], [12.42197, -0.0, 24.086621], [7.816168, 1.487, 18.533006], [6.403218, 1.487, 24.05064], [5.438111, 0.0, 19.52072], [16.060173, -0.0, 25.073572], [11.453611, 1.487, 19.52072], [10.031462, 1.487, 25.04849], [10.837005, 0.0, 14.585228], [9.482889, 0.0, 20.204821], [8.056579, 0.0, 25.734999], [4.872162, 1.487, 14.822288], [15.498389, 1.487, 20.204821], [14.102893, 1.487, 25.743599], [14.478438, 0.0, 15.58643], [13.120332, 0.0, 21.192536], [11.668617, -0.0, 26.728952], [8.566176, 1.487, 15.689748], [7.104832, 1.487, 21.192536], [5.70224, 1.487, 26.699818], [6.416118, 0.0, 16.449033], [4.943687, 0.0, 21.982664], [15.630731, -0.0, 27.606893], [12.345985, 1.487, 16.402443], [10.959187, 1.487, 21.982664], [9.520504, 1.487, 27.510636], [3.629424, 0.0, 18.854226], [14.272475, 0.0, 24.392198], [9.644924, 1.487, 18.854226], [8.219807, 1.487, 24.382579], [12.627594, 0.0, 15.250348], [11.291576, 0.0, 20.871315], [9.846128, 0.0, 26.387595], [6.763813, 1.487, 15.347953], [5.276076, 1.487, 20.871315], [15.900393, 1.487, 26.472], [6.79621, 0.0, 18.227903], [5.372642, 0.0, 23.761304], [12.786466, 1.487, 18.19909], [11.388142, 1.487, 23.761304], [9.576351, 0.0, 15.96443], [8.133198, 0.0, 21.500029], [6.703835, -0.0, 27.036775], [3.440723, 1.487, 16.003056], [14.148698, 1.487, 21.500029], [12.710427, 1.487, 26.960032]]}}, "run_times": ["r²SCAN relaxation of a strained layer in the DFT code, 2 runs (20 atoms): 29 to 39 s each on 16 vCPUs (Intel Xeon).", "r²SCAN bands and permittivity of a strained layer in the DFT code, 2 runs (20 atoms): 47 to 99 s each on 16 vCPUs (AMD EPYC).", "r²SCAN, HSE06, dielectric-dependent hybrid and spin–orbit levels of a strained layer in the DFT code, 2 runs (20 atoms): 83 to 123 s each on 16 vCPUs (Intel Xeon).", "r²SCAN relaxation of the superlattice (100 atoms): 154 s on 16 vCPUs (AMD EPYC)."]}